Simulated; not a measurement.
{"formula": "ScTaAl2", "space_group": "P4/mmm", "property": "altermagnetism and spin splitting", "method": {"name": "r²SCAN", "program": "dft", "known_error": "Its classing of a given order agreed with a second analysis for all 137 antiferromagnets in our tests, so it is as sure as the calculated order and structure."}, "notes": ["These values belong to the calculated collinear order, which may well not be the real one, and another order would have others.", "The values leave out spin–orbit coupling.", "The remaining notes are on the crystal's structure and ground state.", "r²SCAN can give a metal moments that are too large, or that the real one lacks, and can choose the wrong order."], "caution": "The crystal's structure or ground state is in some doubt; see the notes after the results.", "values": {"is_altermagnet": false, "largest_spin_moment_within_a_sphere_μB": 0.36}, "structure": {"cell": {"a": 2.889, "c": 8.499}, "sites": [["Sc", "1a", 0, 0, 0], ["Ta", "1b", 0, 0, 0.5], ["Al", "2h", 0.5, 0.5, 0.2618]], "relaxed_in": "r²SCAN", "starting_structure": "a calculated one from the Alexandria database"}, "ground_state": {"method": "r²SCAN", "program": "dft", "energy_above_hull_meV_per_atom": 73, "magnetic_order": "antiferromagnetic", "kind_of_order_is_decided_in_this_method": false}, "notes_on_the_results": {"notes": ["In the calculated order, spins are parallel out to 8.17 Å, and opposed in all of the Sc–Sc pairs at 8.50 Å and in none at 8.67 Å. The real crystal's pattern can be another.", "It isn't an altermagnet, since a translation takes one spin's atoms to the other's, which makes the two spins' bands the same at every k-point. None of the orders that were searched is one.", "The remaining notes are on the crystal's structure and ground state.", "The magnetic order is undecided, since the lowest states are too close to rank with confidence."]}}